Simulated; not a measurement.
{"formula": "BaNdMn2O6", "space_group": "P4/mmm", "property": "orbital make-up of the electronic states", "method": {"name": "r²SCAN+U (U = 1.7 eV on Mn), with Löwdin's projections of the states", "program": "our DFT code", "known_error": "In our tests on eleven compounds of Cr to Ni, VASP's U, which acts on other orbitals than our DFT code's, gave the d states 1 to 9 points more of the valence edge, in one made the lowest empty state another band's, and moved the d states' centre up by up to 0.4 eV and the anion's p down by up to 0.6 in the five where those were compared, while another choice of orbitals often changes a share by 10 to 60% of itself."}, "notes": ["Our DFT code projects the states on free atoms' orbitals, made orthogonal by Löwdin's method, and our own script averages over energy, so counts and shares are approximate.", "A shell's centre is the mean energy of the middle 80% of its filled states, over all its element's atoms, and its marks are the means around their 10% and 90% points. Its count includes its share of the bonds, so a formally empty shell has one too.", "What a shell has below the lowest energy that is counted, as in the 2s bands of N, O and F, is left out, so its count can be short.", "Energies are from the Fermi level, and states are counted down to −12 eV, or −17 for Ba 5p. A shell may have gaps between its marks, so its centre is a mean and needn't be a level. Weight in a distant band can pull a mark far out, and the centre too.", "The U lowers the filled states of the shell that it acts on and raises the empty ones, so these figures depend on its size.", "Densities of states are of both spins, and are converged to about 5%, except beside narrow peaks and in dips. Those at the Fermi level are averaged over about 0.1 eV, so beside a steep edge they take in its tail.", "The rest of the states lies in shells that aren't named, such as most elements' outer s, or in no orbital, as between the atoms. Most metals' empty p shells aren't projected on, so their neighbours' counts and shares take in part of that weight.", "The empty d shell of Ba is projected on for the shares, and not for the counts.", "The d shells of Ba and Nd are wide enough to take in part of the neighbours' states, so their weight in the filled states and at the Fermi level can be too high.", "These states are calculated without spin–orbit coupling, which would split Ba 5p.", "The remaining notes are on the crystal's structure and ground state.", "Nd is calculated as trivalent, with its 4f electrons held in the core, so their moment and levels are left out. Its PAW file is pslibrary's, regenerated with an added f projector that was set by agreement with VASP.", "r²SCAN+U can choose the wrong magnetic order, or give one to a crystal that really has none."], "caution": "The crystal's structure or ground state is in some doubt; see the notes after the results.", "values": {"filled_shells": {"Ba 5p": {"electrons_per_atom": 5.9, "centre_eV": -11.27, "lower_mark_eV": -11.6, "upper_mark_eV": -9.3}, "Nd 5d": {"electrons_per_atom": 1.1, "centre_eV": -3.65, "lower_mark_eV": -6.0, "upper_mark_eV": -1.9}, "Mn 3d": {"electrons_per_atom": 4.9, "centre_eV": -4.38, "lower_mark_eV": -6.2, "upper_mark_eV": -1.4}, "O 2p": {"electrons_per_atom": 5.1, "centre_eV": -3.35, "lower_mark_eV": -5.9, "upper_mark_eV": -1.5}}, "states_at_the_fermi_level_per_eV_per_atom": 0.094, "mean_states_per_eV_per_atom_in_ranges_from_the_fermi_level": {"−1.5 to 0 eV": 0.25, "−0.3 to 0 eV": 0.12, "0 to 0.3 eV": 0.088, "0 to 1.5 eV": 0.088}, "shares_at_the_fermi_level_percent": {"Mn 3d": 55, "O 2p": 37, "the rest": 8}, "states_at_the_fermi_level_per_eV_per_atom_of_its_element": {"Ba 5d": 0.002, "Nd 5d": 0.003, "Mn 3d": 0.26, "O 2p": 0.057}}, "structure": {"cell": {"a": 3.892, "c": 7.787}, "sites": [["Ba", "1a", 0, 0, 0], ["Nd", "1b", 0, 0, 0.5], ["Mn", "2h", 0.5, 0.5, 0.2536], ["O", "1c", 0.5, 0.5, 0], ["O", "1d", 0.5, 0.5, 0.5], ["O", "4i", 0, 0.5, 0.273]], "relaxed_in": "r²SCAN+U (U = 1.7 eV on Mn)", "starting_structure": "a calculated one from the Materials Project"}, "ground_state": {"method": "r²SCAN+U", "program": "our DFT code", "energy_above_hull_meV_per_atom": 12, "magnetic_order_without_4f_moments": "ferromagnetic"}, "notes_on_the_results": {"notes": ["Within 1.5 eV of the Fermi level the density of states, per eV and atom and averaged over about 0.1 eV, is highest (1.04) at the lower end of that range. Within 1.5 eV of the Fermi level it is lowest (0.054) at −0.90 eV.", "The remaining notes are on the crystal's structure and ground state.", "The Mn ions lie on a symmetry axis and, by a rough count from the net moment, may have their d level partly filled, and no run started from a Jahn–Teller distortion that alternates from ion to ion. So r²SCAN+U could have missed a gap that needs such a distortion, or an order of the orbitals or charges.", "The electrons with a U may settle in several states, and this is the lowest that a search found in this cell.", "The crystal comes out as a metal with its U, which suits insulators: a U favours moments, and an order of charges or orbitals that would open a gap can be missed."]}, "run_times": {"this_property": ["Our DFT code, r²SCAN+U single point with density of states, 2 runs (10 atoms, 405 k-points, 2,601-point k-mesh for the density of states, spin-polarised): 25 to 27 s each on 16 vCPUs (AMD EPYC).", "Of these, the runs added for the analysis of the shells (methods run: r²SCAN+U) used 7.2 vCPU-minutes.", "Of these, the runs added for the analysis of the Fermi level (methods run: r²SCAN+U) used 6.7 vCPU-minutes.", "A calculation may also rest on runs that weren't added for it."]}}